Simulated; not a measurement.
{"formula": "TaCoSi", "space_group": "Pnma", "property": "Seebeck coefficient against doping and temperature", "of": {"carriers": "holes"}, "method": {"name": "Boltzmann equation at a constant relaxation time, on r²SCAN's bands with spin–orbit coupling", "program": "The DFT code and BoltzTraP2 26.3.1", "known_error": "In our tests on six undoped semimetals at 300 K, it had the wrong sign in four, and missed the measured coefficients by 9 to 177 μV/K. In later tests with the DFT code on ScAs and WSi₂, whose bands overlap by over 1 eV, it had the right signs, and missed their small coefficients by up to 7 μV/K. Our only test on a doped crystal whose bands overlap by over 0.1 eV in r²SCAN was Cu₃SbSe₄, which is really a semiconductor, and there it missed measured coefficients by up to 340 μV/K."}, "notes": ["BoltzTraP2 interpolated the bands from 634 k-points that symmetry leaves distinct, and misses further points near the edges by about 3 meV.", "Each mass is that of one parabolic band with as many holes and the same conductivity or Seebeck coefficient. Those are of the holes alone, and count the undoped crystal's own among them.", "The values without an axis are for grains of all orientations side by side.", "While one sign of carrier conducts, the coefficient depends on how the relaxation time changes with energy, and not on its length. The second set of values has scattering in proportion to the density of states, which in doped crystals missed measurements by more, nearly always falling short, and sometimes had the wrong sign. Among undoped semimetals it had the measured sign in CoSi, NbP, NbAs, TaAs and ScAs, but on r²SCAN's bands not in Fe₂VAl.", "Doping only moves the Fermi level in the static crystal's bands, which is crude at 10²¹ per cm³. Phonon drag and polarons are left out, and whether the crystal can be so doped or so heated isn't calculated."], "caution": "Some of these results are doubtful; see the notes after them.", "structure": {"cell": {"a": 6.179, "b": 3.63, "c": 6.973}, "sites": [["Ta", "4c", 0.0193, 0.25, 0.1798], ["Co", "4c", 0.1404, 0.25, 0.564], ["Si", "4c", 0.2756, 0.25, 0.883]], "relaxed_in": "r²SCAN", "starting_structure": "a calculated one from the Materials Project"}, "values": {"net_doping_per_cm3": [1e+18, 1e+19, 1e+20, 1e+21], "seebeck_coefficient_microvolt_per_K": {"300 K": [8, 8, 10, 14], "600 K": [-2, -2, -1, 12], "900 K": [-8, -8, -7, 7]}, "seebeck_coefficient_with_scattering_by_density_of_states_microvolt_per_K": {"300 K": [-34, -33, -32, -18], "600 K": [-39, -39, -40, -39], "900 K": [-31, -31, -32, -36]}, "seebeck_coefficient_by_axis_microvolt_per_K": {"a": {"300 K": [26, 26, 27, 21], "600 K": [13, 13, 14, 21], "900 K": [-11, -11, -9, 5]}, "b": {"300 K": [3, 3, 5, 10], "600 K": [-8, -8, -6, 6], "900 K": [-9, -9, -8, 5]}, "c": {"300 K": [2, 3, 5, 16], "600 K": [-4, -4, -2, 14], "900 K": [-5, -5, -3, 10]}}, "conductivity_over_relaxation_time_1e18_per_ohm_m_s": {"300 K": [40, 40, 40, 45], "600 K": [44, 44, 44, 45], "900 K": [48, 48, 48, 48]}, "conductivity_over_relaxation_time_by_axis_1e18_per_ohm_m_s": {"a": {"300 K": [26, 26, 27, 32], "600 K": [28, 28, 28, 30], "900 K": [31, 31, 31, 31]}, "b": {"300 K": [57, 57, 57, 62], "600 K": [63, 63, 63, 63], "900 K": [69, 69, 69, 68]}, "c": {"300 K": [36, 36, 37, 40], "600 K": [41, 41, 41, 42], "900 K": [46, 46, 45, 46]}}, "undoped_seebeck_coefficient_microvolt_per_K": {"300 K": 8, "600 K": -2, "900 K": -8}, "undoped_seebeck_coefficient_with_scattering_by_density_of_states_microvolt_per_K": {"300 K": -34, "600 K": -39, "900 K": -31}, "undoped_seebeck_coefficient_by_axis_microvolt_per_K": {"a": {"300 K": 26, "600 K": 12, "900 K": -11}, "b": {"300 K": 3, "600 K": -8, "900 K": -9}, "c": {"300 K": 2, "600 K": -4, "900 K": -5}}, "undoped_conductivity_over_relaxation_time_1e18_per_ohm_m_s": {"300 K": 40, "600 K": 44, "900 K": 48}, "undoped_conductivity_over_relaxation_time_by_axis_1e18_per_ohm_m_s": {"a": {"300 K": 26, "600 K": 28, "900 K": 31}, "b": {"300 K": 57, "600 K": 63, "900 K": 69}, "c": {"300 K": 36, "600 K": 41, "900 K": 46}}, "undoped_carriers_of_each_sign_per_cm3": {"300 K": 6e+20, "600 K": 8.1e+20, "900 K": 1.2e+21}, "fermi_level_below_the_valence_band_top_eV": {"300 K": [0.12, 0.12, 0.13, 0.18], "600 K": [0.11, 0.11, 0.12, 0.16], "900 K": [0.1, 0.1, 0.11, 0.15]}, "conductivity_mass_in_electron_masses": {"300 K": [1.1, 1.1, 1.1, 1.3], "600 K": [1.4, 1.4, 1.5, 1.6], "900 K": [1.9, 1.9, 1.9, 2.0]}, "seebeck_mass_in_electron_masses": {"300 K": [2.8, 2.8, 2.8, 2.5], "600 K": [2.5, 2.5, 2.5, 2.5], "900 K": [2.5, 2.5, 2.5, 2.5]}, "highest_power_factor_over_relaxation_time_1e10_W_per_m_K2_s": {"300 K": 0.96, "600 K": 0.64, "900 K": 0.21}, "doping_at_that_power_factor_per_cm3": {"300 K": 9e+20, "600 K": 1e+21, "900 K": 1e+21}, "seebeck_coefficient_at_that_power_factor_microvolt_per_K": {"300 K": 15, "600 K": 12, "900 K": 7}, "overlap_of_these_bands_eV": 0.32}, "ground_state": {"method": "r²SCAN", "program": "dft", "energy_above_hull_meV_per_atom": 0, "magnetic_order": "none"}, "notes_on_the_results": {"notes": ["The undoped crystal's own electrons and holes change the coefficient by 10 μV/K or more up to 10²¹ per cm³ at 300 K, up to 10²¹ at 600 K and up to 10²¹ at 900 K, and the second set's often at heavier doping and lower temperature too. Those values, of which some even have their sign reversed, hang on the overlap, and on giving electrons and holes the same relaxation time. HSE06 gives these bands no gap.", "The bands have an overlap of 0.32 eV, against an overlap of 0.36 eV without spin–orbit coupling. A narrow gap or an overlap can change much with the method, and these results with it.", "Within 0.3 eV of their top, the valence bands have maxima at Γ (one valley), at a point near k = (0.35, 0, 0) (2 valleys, 0.05 eV lower) and at a point near k = (0.18, 0, 0.03) (2 valleys, 0.26 eV lower). Here k is in the reciprocal axes of the conventional cell. Valleys with a barrier of under 15 meV between them count as one.", "If the real crystal has a gap, even HSE06 may leave it too narrow or closed, since the structure was relaxed without one, which can move the bonds that set it.", "The undoped values hang on the overlap, and the coefficient above all on the assumption that electrons and holes have the same relaxation time. At 300 K the two sets disagree even in its sign, so the bands alone don't settle it.", "The highest power factor is sought among the dopings of 10¹⁷ to 10²¹ per cm³ that give the coefficient the carriers' own sign, and leave the Fermi level within 0.5 eV of the overlap. At 600 and 900 K it is still rising at one of those limits. At 300, 600 and 900 K its coefficient is under 100 μV/K in size, so the carriers' own conduction of heat would leave a poor thermoelectric."]}, "run_times": {"this_property": ["r²SCAN+SOC single point with band energies, 4 runs (12 atoms, 320 k-points): from 29 s (bands at 60 k-points) to 60 s (bands at 254 k-points) on 16 vCPUs (AMD EPYC), summing to 3.0 min.", "BoltzTraP2, band interpolation and Boltzmann transport (12 atoms, 14 bands, 634 irreducible k-points): 26 s on 4 vCPUs (Intel Xeon).", "BoltzTraP2, band interpolation and search for valleys (12 atoms, 14 bands, 634 irreducible k-points): 20 s on 4 vCPUs (Intel Xeon).", "Together these used 51 vCPU-minutes."]}}